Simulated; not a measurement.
{"material": "amorphous Zn₅₅Al₂₆In₁₃Si₆ oxide", "family": "amorphous oxide semiconductors", "design": {"base": "Zn", "second": "Si", "second_percent": 6, "third": "In", "third_percent": 13, "fourth": "Al", "fourth_percent": 26}, "nominal_atomic_percent": {"Al": 11.53, "In": 5.76, "O": 55.65, "Si": 2.66, "Zn": 24.39}, "method": "The learned potential PET-MAD-S 1.6 cooled 6 melts of about 102 atoms (starting temperature 3000 to 3400 K) at 66 to 76 K/ps, with its pressure corrected to DFT's, to 45% of their starting temperature, and then to 300 K in a few ps. r²SCAN+rVV10 then relaxed each glass's atoms and volume at 0 K. Springs kept the hot anions from pairing. So fast a quench leaves more disorder than a real glass has, and the composition may really crystallise or unmix. VASP then calculated the cells in r²SCAN+rVV10 at one k-point, without spin. A cell counts as relaxed if no force is over 0.15 eV/Å. A learned potential proposes how the ions follow a strain or a field, and directions in which it slides are pinned. That can leave one cell's modulus a fifth too high. The moduli are Voigt's averages, an upper bound. Neighbours are counted within 1.32 times the cation's usual distance to its three nearest anions, and their means are over the cations. The mean bond length averages each kind of bond's median. The formation energy is from the elements' crystals and molecules, whose runs had their own cutoff and k-meshes, with no correction. The electrons' responses are plain r²SCAN's. The spectrum is of independent electrons on a finer mesh, with the empty bands raised by HSE06's shift. Tauc's line is fitted where α is 30,000 to 200,000 per cm, and no gap is given where it ends well below the cells' lowest transitions. The index is at 633 nm, from ε∞ in a finite field, with that spectrum's dispersion.", "check_against_measurements": {"summary": "Against measurements on dense films and bulk glasses of oxides and oxynitrides, this method's mean error, and its root-mean-square error in a change, were: density 1% low and 5% (45 cases); Young's modulus 18% low and 21% (29 cases); index 1% high and 3% (34 cases); dielectric constant κ 3% low and 37% (76 cases); Tauc gap 13% low and 23% (31 cases, and 1 with no value). Over amorphous materials of all sorts, they were 1% high and 2% for 50 bond lengths, and 1% high and 13% for 53 coordination numbers. No formation energy or thermal conductivity was compared.", "properties": {"density": {"bar": "met", "least_change_taken_as_resolved": "12%"}, "Young's modulus": {"bar": "missed, with an error in a change of 21% (23% among films), against a bar of 11% and 64% for predicting no change", "least_change_taken_as_resolved": "26%"}, "refractive index": {"bar": "missed, with an error in a change of 4.1% among films, against a bar of 3.5% and 19% for predicting no change", "least_change_taken_as_resolved": "7%"}, "dielectric constant κ": {"bar": "missed, with an error in a change of 37% (45% among films), against a bar of 15% and 90% for predicting no change", "least_change_taken_as_resolved": "57%"}, "mean bond length": {"bar": "missed, with an error in a change of 2.7% among films, against a bar of 2% and 22% for predicting no change", "least_change_taken_as_resolved": "4%"}, "mean coordination number": {"bar": "missed, with an error in a change of 13% (15% among films), against a bar of 10% and 69% for predicting no change", "least_change_taken_as_resolved": "17%"}}}, "density_g_per_cm3": {"mean": 4.83, "standard_error": 0.041, "cells": 6}, "youngs_modulus_gpa": {"mean": 100.249, "standard_error": 2.896, "cells": 6}, "refractive_index": {"mean": 1.882, "standard_error": 0.006, "cells": 4}, "static_dielectric_constant": {"mean": 11.672, "standard_error": 0.568, "cells": 4}, "mean_coordination": {"mean": 4.373, "standard_error": 0.031, "cells": 6}, "mean_bond_length_angstrom": {"mean": 1.939, "standard_error": 0.005, "cells": 6}, "formation_energy_ev_per_atom": {"mean": -2.168, "standard_error": 0.005, "cells": 6}, "reuss_lower_bound_on_youngs_modulus_gpa": 90.699, "neighbours": {"Al": {"O": {"number": 4.31, "median_distance_angstrom": 1.785}}, "In": {"O": {"number": 5.429, "median_distance_angstrom": 2.128}}, "O": {"Al": {"number": 0.9, "median_distance_angstrom": 1.785}, "In": {"number": 0.559, "median_distance_angstrom": 2.128}, "Si": {"number": 0.188, "median_distance_angstrom": 1.639}, "Zn": {"number": 1.838, "median_distance_angstrom": 1.988}}, "Si": {"O": {"number": 4.0, "median_distance_angstrom": 1.639}}, "Zn": {"O": {"number": 4.195, "median_distance_angstrom": 1.988}}}, "notes_on_the_results": {"remarks": ["HSE06's highest filled and lowest empty levels at Γ, which may be a defect's, lie 3.02, 3.13, 3.19, 3.21 eV apart in the cells. It puts the six levels on each side of the gap 1.25 eV further apart, on average, than r²SCAN does.", "No Tauc gap is given, since the fitted line ends below the cells' lowest transitions.", "The cells' own indices are 1.871, 1.895, 1.875, 1.888, and those cells' mean density is 4.864 g/cm³."]}, "run_times": ["melt and quench on the learned potential PET-MAD-S 1.6 (with VASP's single points, to correct its pressure), 6 runs (97 to 104 atoms): 1,605 to 3,717 s each on 16 vCPUs (AMD EPYC, Intel Xeon).", "r²SCAN+rVV10 relaxation in VASP, 6 runs (97 to 104 atoms): 867 to 2,267 s each on 16 vCPUs (AMD EPYC, Intel Xeon).", "r²SCAN response to a field in VASP, 4 runs (97 to 104 atoms): 1,354 to 2,177 s each on 16 vCPUs (AMD EPYC, Intel Xeon).", "r²SCAN+rVV10 force constants in VASP, 4 runs (97 to 104 atoms): 1,262 to 1,993 s each on 16 vCPUs (AMD EPYC, Intel Xeon).", "r²SCAN+rVV10 elastic constants in VASP, 6 runs (97 to 104 atoms): 2,206 to 3,819 s each on 16 vCPUs (AMD EPYC, Intel Xeon).", "HSE06 levels in VASP, 4 runs (97 to 104 atoms): 223 to 281 s each on 16 vCPUs (AMD EPYC, Intel Xeon).", "r²SCAN optical spectrum in VASP, 4 runs (97 to 104 atoms): 1,254 to 1,785 s each on 16 vCPUs (AMD EPYC)."]}